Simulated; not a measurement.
{"formula": "MgIn3", "space_group": "P4/mmm", "property": "relaxed structure and formation energy", "method": {"name": "r²SCAN", "program": "dft", "known_error": "On alloys and other crystals with few anions or none in our tests, it missed measured formation enthalpies by 0.05 eV per atom and volumes by 1.5% on average. Its competing phases and elements may have used any of our builds. Put on one zero, their energies agreed within 0.13 meV per atom in nine of ten, but about one magnetic run in fifty ended in another state."}, "notes": ["A learned potential took the relaxation's first steps, and DFT finished it. No distortion of lower symmetry was looked for, except any that an order of spins or orbitals brings, so the crystal may be unstable against one.", "The hull is built from a list of measured and predicted phases of these elements, in the same method. Most of those were relaxed by a learned potential and then loosely by DFT, which in a few left the potential's cell as it was.", "The states at the Fermi level are averaged over about 0.1 eV.", "A label such as In1 counts that element's sites, in the structure's order.", "The formation energy is relative to hcp Mg and tetragonal In."], "values": {"formation_energy_eV_per_atom": -0.054, "energy_above_hull_meV_per_atom": 30, "cohesive_energy_eV_per_atom": 2.28, "band_gap_eV": 0.0, "states_at_fermi_level_per_eV_per_atom": 0.43, "unenhanced_sommerfeld_coefficient_mJ_per_K2_per_mol_of_atoms": 1.01, "density_g_per_cm3": 6.24, "volume_Å3_per_atom": 24.53, "magnetic_order": "none", "dimensions_of_bonding": 3, "is_polar": false, "nearest_neighbours_Å": {"Mg–In": 3.14, "In–In": 3.32}, "neighbours": {"Mg": "8 In at 3.14 Å and 4 Mg at 3.32 Å [cuboctahedron]", "In1": "12 In (4 at 3.32 and 8 at 3.33 Å) [cuboctahedron]", "In2": "4 Mg at 3.14 Å and 8 In (4 at 3.32 and 4 at 3.33 Å) [cuboctahedron]"}, "lowest_mixture_of_other_formulas": [{"formula": "Mg2In5", "space_group": "P4/mbm", "share_of_atoms": 0.875, "formation_energy_eV_per_atom": -0.096, "structure_is_by_analogy": true}, {"formula": "In", "share_of_atoms": 0.125}], "energy_above_that_mixture_meV_per_atom": 30}, "structure": {"cell": {"a": 3.319, "c": 8.905}, "sites": [["Mg", "1a", 0, 0, 0], ["In", "1b", 0, 0, 0.5], ["In", "2h", 0.5, 0.5, 0.2345]], "relaxed_in": "r²SCAN", "before_relaxation": {"source": "a calculated one from the Alexandria database", "space_group": "P4/mmm", "cell": {"a": 3.25, "c": 9.571}, "sites": [["Mg", "1a", 0, 0, 0], ["In", "1b", 0, 0, 0.5], ["In", "2h", 0.5, 0.5, 0.2302]]}}, "notes_on_the_results": {"notes": ["Another structure of this formula, one from the Materials Project in space group Pm-3m, lies 15 meV per atom below the crystal. That structure has a formation energy of −0.069 eV per atom and 24.4 Å³ per atom, and is listed with 4 atoms in its primitive cell. On its own mesh of k-points, that structure's gap is zero in r²SCAN. The Materials Project or the COD lists a sample in that space group.", "No moments survive from a start with parallel spins."]}, "run_times": {"relaxation_and_ground_state": ["The learned potential PET-MAD, first guess at the structure, which DFT may not use (4 atoms): 11 s on 4 vCPUs (AMD EPYC).", "r²SCAN single point, 3 runs (4 atoms): from 5 s (324 k-points, light settings) to 7 s (324 k-points, spin-polarised, light settings) on 4 vCPUs (AMD EPYC), summing to 18 s.", "r²SCAN relaxation (4 atoms, 384 k-points, 6 steps): 10 s on 4 vCPUs (AMD EPYC).", "r²SCAN relaxation (4 atoms, 2,000 k-points, 11 steps): 15 s on 16 vCPUs (AMD EPYC).", "r²SCAN single point with band energies (4 atoms, 432 k-points, bands at 205 k-points): 10 s on 4 vCPUs (AMD EPYC).", "Together these used 7.3 vCPU-minutes."]}}